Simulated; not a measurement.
{"film": "amorphous In–Ga–Zn oxide (In:Ga:Zn = 2:1:2)", "defect": "one H in an oxygen vacancy", "method": "Plane-wave PAW DFT in VASP 6.6.1, with the potentials In_d, Ga_d_GW, Zn, O and H, at 450 eV, in a periodic amorphous cell of about 72 metal atoms, made self-consistent at the one k-point (¼, ¼, ¼). Each run begins with a rough one in PBEsol, which in a charged cell gives a BRMIX warning, as it starts from neutral atoms. Every run is a single point at a structure that r²SCAN relaxed in our DFT code, in a cell that a learned potential had quenched. A defect's structure is a minimum from a search about one site. It needn't be the lowest there, nor its charge the stable one. The cell has one defect for about 100 O, and a uniform background cancels any charge. Its O are matched to the perfect film's by the least movement, which also names any vacant site, and a distance from the defect is from the nearest of that site and its H. r²SCAN and LAK are meta-GGAs, and HSE06 is a screened hybrid. A hyperfine coupling, as ESR or ENDOR sees it, is between the cell's one unpaired electron and a nucleus, with the atoms at rest, scalar relativity and no spin–orbit coupling. It has an isotropic (Fermi contact) part and a dipolar one, and its principal values include both. The core's polarisation is included for O, and left out for the metals. The nuclear g-factors are 5.586 for ¹H, −0.758 for ¹⁷O, 1.231 for ¹¹⁵In, 1.344 for ⁶⁹Ga and 0.350 for ⁶⁷Zn, from PySCF's table. An atom's spin is that within its own sphere, so the atoms' spins add up to less than one, and H's small sphere holds only about 37% of a neutral H atom's. The spread is the share of the atoms over which the spin lies, by the participation ratio of their spins' sizes. The pattern's standard deviation is that in field of all the ESR lines together, resolved splittings included, from the couplings of all the cell's In, Ga and H, taken as those isotopes, over all directions, at a g of 2 and in a much greater field. It isn't one line's width, and where one nucleus gives most of it, ESR may see separate lines. In, Ga and Zn count as bonded to O within 2.65, 2.35 and 2.5 Å, and to H within 2.45, 2.2 and 2.25, and H to O within 1.3.", "film's_making": "The film is modelled by 7 cubic, periodic and stoichiometric cells of 161 atoms, with no surface and no hydrogen of their own. A learned potential cooled each from a melt, at 10 K/ps from 1,900 to 700 K, at no pressure. 1 more of this film's cells was dropped for beginning to crystallise. r²SCAN relaxed the cells to zero pressure, though a cube keeps a shear stress of about 1 GPa, and aged them: it put a vacancy (neutral, and +2) or a proton at each O, or a hydride beside each metal atom, relaxed, undid that and relaxed again, and kept any form that was over 0.04 eV lower with no O–O or metal–metal bond. A wider search can still find lower ones. A sputtered or ALD film isn't made so, and its structure may differ.", "known_errors": "Such a form is almost never the stable one, and many sites have none. Of about 2,100, 99% lay over the mean of the two neighbouring charges in HSE06, and a neutral H atom by 1.7 to 3.2 eV. In eight small radicals in r²SCAN, each element's largest principal values were on average within 3% of those of PySCF with all electrons. In another, whose spin lies in a p orbital of O, r²SCAN's isotropic part there was 50% too large, and HSE06's 4%. At a Zn with spin in its d shell, the core's term that is left out can exceed the isotropic coupling. In six defects' cells in r²SCAN, four k-points moved the largest isotropic coupling by at most 3%, though in three the gap closed, so a larger cell, which wasn't tried, might not hold the electron so. LAK's and HSE06's values are at r²SCAN's structure, and would differ at their own. No second code has repeated a film.", "lab_check": "Against the largest principal values at ten nuclei, of interstitial Zn in ZnSe, H in CaF₂, muonium in MgO and the radicals ZnH, GaO and InO, HSE06's median miss was 5%, with eight within 30%, which passes our bars of 15% and three quarters. r²SCAN's was 5%, and LAK's 6%. But the only Ga and In among them, in GaO and InO, were 46 and 68% too small in HSE06, 30 and 44% in r²SCAN, and 10 and 12% in LAK. We found no measured coupling of a vacancy, or in a film.", "series": "Hyperfine couplings: single H atoms in oxygen vacancies in amorphous In–Ga–Zn oxide (In:Ga:Zn = 2:1:2)", "cell": {"name": "cell 7, site 105", "atoms_with_no_defect": "In28 Ga14 Zn28 O91", "side_Å": 12.69, "film's_density_g/cm³": 6.03}, "charge": "0", "hydrogen_is": "H on metal", "metals_about_the_vacant_site_in_the_perfect_film": "In2Zn", "atoms_within_4_Å_of_the_defect_or_described_below,_by_their_numbers_in_this_cell,_xyz_in_Å": "the vacant site: -1.94 2.36 2.32; H 160: 0.00 0.00 0.00; Zn 42: -1.27 0.91 2.30; In 3: -1.41 -0.18 -1.09; Ga 38: -2.63 2.84 3.94; In 0: 1.75 0.88 0.29; O 127: -0.05 2.04 1.39; Zn 59: -0.38 3.84 2.15; O 81: -1.35 4.32 3.77; O 157: 1.95 -1.34 0.88; O 84: 0.20 -2.01 -1.56; O 153: -2.68 0.17 1.18; O 102: -1.87 1.91 -1.10; O 134: -4.41 2.68 3.82; O 123: 2.35 0.32 -1.70; Ga 36: 1.18 -0.75 -2.58; O 96: -3.73 3.63 0.31; O 80: -0.40 0.16 -3.01; Zn 54: -0.45 3.07 -0.31; In 23: -3.73 1.64 -0.13; Ga 39: 1.12 -2.93 -0.18; O 82: -1.07 4.84 0.59; Zn 45: 0.84 -1.77 2.54; O 151: -0.17 -0.34 3.25; O 152: -2.07 2.64 5.69; O 145: 1.70 2.97 -0.40; O 144: 0.04 -3.21 1.37; In 7: -3.05 5.57 0.86; O 154: -3.36 -0.74 -1.40; O 143: -3.98 5.56 2.74; In 27: -0.16 3.50 5.53; O 159: -3.66 0.28 5.06; Zn 50: -5.32 4.24 3.19; O 76: 1.34 4.58 2.08; O 125: 3.14 1.75 1.68; Zn 49: -1.54 6.29 3.69", "about_this_form": ["A wider search in r²SCAN has since found a lower form at this site and charge."], "electrons": "one more than O²⁻, OH⁻, H⁻ and H₂ need", "spin's_spread": {"r²SCAN": 0.05, "LAK": 0.049, "HSE06": 0.041}, "atom_with_the_most_spin_in_its_sphere": {"r²SCAN": "Ga 38", "LAK": "Ga 38", "HSE06": "Ga 38"}, "nuclei,_which_are_any_H_and_the_atoms_with_the_most_spin_or_contact_density": [{"nucleus": "¹H of atom 160", "neighbours_(and_how_many_O_each_metal_has)": "In at 1.79 Å (5 O), In at 1.98 Å (5 O); nearest O at 2.47 and 2.52 Å", "spin_in_s,_p_and_d": {"r²SCAN": "0.003 0.000 0.000", "LAK": "0.002 0.000 0.000", "HSE06": "0.002 0.000 0.000"}, "isotropic_coupling_MHz": {"r²SCAN": 10.3, "LAK": 8.7, "HSE06": 7.9}, "principal_values_MHz": {"r²SCAN": [9.4, 9.7, 11.9], "LAK": [7.7, 8.1, 10.3], "HSE06": [6.9, 7.2, 9.5]}}, {"nucleus": "⁶⁹Ga of atom 38", "neighbours": "O at 1.79, 1.85 and 1.96 Å; nearest metal Zn at 2.88 Å", "from_the_defect_Å": 1.83, "in_the_perfect_film": "O at 1.79, 1.85, 1.90 and 1.94 Å; nearest metal Zn at 2.84 Å", "moved_from_there_Å": 0.2, "spin_in_s,_p_and_d": {"r²SCAN": "0.076 0.089 0.015", "LAK": "0.078 0.089 0.014", "HSE06": "0.082 0.095 0.017"}, "isotropic_coupling_MHz": {"r²SCAN": 1465, "LAK": 1506, "HSE06": 1545}, "principal_values_MHz": {"r²SCAN": [1401, 1408, 1587], "LAK": [1438, 1444, 1637], "HSE06": [1477, 1484, 1674]}}, {"nucleus": "⁶⁷Zn of atom 42", "neighbours": "O at 1.90, 1.92 and 1.95 Å; nearest metal Ga at 2.88 Å", "from_the_defect_Å": 1.6, "in_the_perfect_film": "O at 1.87, 1.96, 1.98 and 2.00 Å; nearest metal Zn at 3.15 Å", "moved_from_there_Å": 0.43, "spin_in_s,_p_and_d": {"r²SCAN": "0.022 0.039 0.018", "LAK": "0.021 0.039 0.018", "HSE06": "0.024 0.041 0.015"}, "isotropic_coupling_MHz": {"r²SCAN": 94, "LAK": 88, "HSE06": 102}, "principal_values_MHz": {"r²SCAN": [84, 87, 113], "LAK": [77, 80, 108], "HSE06": [91, 93, 120]}}, {"nucleus": "¹⁷O of atom 134", "neighbours_(and_how_many_O_each_metal_has)": "Ga at 1.79 Å (3 O), Zn at 1.91 Å (4 O), In at 2.15 Å (5 O)", "from_the_defect_Å": 2.91, "in_the_perfect_film": "Ga at 1.79 Å (4 O), Zn at 1.92 Å (4 O), In at 2.14 Å (5 O)", "moved_from_there_Å": 0.08, "spin_in_s,_p_and_d": {"r²SCAN": "0.005 0.063 0.000", "LAK": "0.005 0.068 0.000", "HSE06": "0.005 0.061 0.000"}, "isotropic_coupling_MHz": {"r²SCAN": -43.2, "LAK": -46.0, "HSE06": -42.7}, "principal_values_MHz": {"r²SCAN": [-30.2, -30.5, -68.9], "LAK": [-32.9, -33.3, -71.8], "HSE06": [-30.0, -30.1, -68.1]}}, {"nucleus": "¹⁷O of atom 127", "neighbours_(and_how_many_O_each_metal_has)": "Zn at 1.90 Å (3 O), Zn at 1.99 Å (4 O), Zn at 2.03 Å (5 O), In at 2.40 Å (5 O)", "from_the_defect_Å": 2.14, "in_the_perfect_film": "Zn at 1.98 Å (4 O), In at 2.08 Å (5 O), In at 2.09 Å (6 O)", "moved_from_there_Å": 1.77, "spin_in_s,_p_and_d": {"r²SCAN": "0.004 0.059 0.000", "LAK": "0.004 0.059 0.000", "HSE06": "0.004 0.055 0.000"}, "isotropic_coupling_MHz": {"r²SCAN": -30.5, "LAK": -33.7, "HSE06": -29.8}, "principal_values_MHz": {"r²SCAN": [-19.2, -19.3, -53.1], "LAK": [-23.0, -23.3, -54.9], "HSE06": [-18.9, -19.0, -51.4]}}, {"nucleus": "⁶⁷Zn of atom 49", "neighbours": "O at 1.98, 1.99, 2.06 and 2.08 Å; nearest metal Zn at 2.82 Å", "from_the_defect_Å": 4.18, "in_the_perfect_film": "O at 1.91, 1.96, 2.05 and 2.05 Å; nearest metal Zn at 2.78 Å", "moved_from_there_Å": 0.11, "spin_in_s,_p_and_d": {"r²SCAN": "0.006 0.003 0.001", "LAK": "0.005 0.003 0.001", "HSE06": "0.005 0.003 0.001"}, "isotropic_coupling_MHz": {"r²SCAN": 25.7, "LAK": 23.8, "HSE06": 23.5}, "principal_values_MHz": {"r²SCAN": [24.9, 25.1, 27.2], "LAK": [22.9, 23.1, 25.3], "HSE06": [22.7, 22.9, 25.0]}}, {"nucleus": "⁶⁷Zn of atom 59", "neighbours": "O at 1.87, 1.95, 1.98 and 1.99 Å; nearest metal Zn at 2.59 Å", "from_the_defect_Å": 2.16, "in_the_perfect_film": "O at 1.86, 1.90, 1.99 and 2.02 Å; nearest metal Zn at 2.71 Å", "moved_from_there_Å": 0.29, "spin_in_s,_p_and_d": {"r²SCAN": "-0.003 -0.003 0.003", "LAK": "-0.003 -0.003 0.003", "HSE06": "-0.002 -0.003 0.003"}, "isotropic_coupling_MHz": {"r²SCAN": -10.9, "LAK": -11.3, "HSE06": -9.9}, "principal_values_MHz": {"r²SCAN": [-10.4, -10.6, -11.6], "LAK": [-10.9, -11.1, -11.9], "HSE06": [-9.5, -9.7, -10.4]}}], "ESR_pattern's_standard_deviation_mT": {"whole": {"r²SCAN": 59.0, "LAK": 60.5, "HSE06": 62.0}, "without_the_nucleus_that_adds_most": {"r²SCAN": 6.4, "LAK": 4.6, "HSE06": 5.2}}, "run_times": ["r²SCAN single point with spin, and hyperfine couplings, in VASP (161 atoms): 1,602 s on 16 vCPUs (AMD EPYC).", "LAK single point with spin, and hyperfine couplings, in VASP (161 atoms): 2,630 s on 16 vCPUs (Intel Xeon).", "HSE06 single point with spin, and hyperfine couplings, in VASP (161 atoms): 3,128 s on 32 vCPUs (AMD EPYC)."]}